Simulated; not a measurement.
{"formula": "MnPd5Zn2", "space_group": "I4/mmm", "property": "magnetocrystalline anisotropy and orbital moments", "method": {"name": "r²SCAN with spin–orbit coupling, in the projected form, by second variation, summed by tetrahedra", "program": "dft", "known_error": "On 20 ferromagnetic metals in our tests, given their measured structures and orders, it had the measured easy direction for 16 and the anisotropy constant within a factor of two for 10, but another order can reverse its sign. r²SCAN has no unique form for spins that can tilt. On 60 random magnets with small cells, in the DFT code but with smearing, older PAW data and coarser k-meshes, the spin–orbit part in its multicollinear form, which we trust less, differed from the projected form's by a median of 21%, and had the other sign for 6. In the projected form, second variation came within 10% of self-consistent runs for 56 of the 58 of those that had both."}, "notes": ["The anisotropy is for 0 K, and includes the dipolar energy. We haven't tested the orbital moments against measurements.", "An element's sites are numbered as they come in the structure.", "The remaining notes are on the crystal's structure and ground state.", "r²SCAN can give a metal moments that are too large, or that the real one lacks, and can choose the wrong order."], "structure": {"cell": {"a": 4.07, "c": 13.934}, "sites": [["Mn", "2a", 0, 0, 0], ["Pd", "2b", 0, 0, 0.5], ["Pd", "8g", 0, 0.5, 0.1344], ["Zn", "4e", 0, 0, 0.2502]], "relaxed_in": "r²SCAN", "starting_structure": "a calculated one from the Alexandria database"}, "values": {"anisotropy_constant_MJ_per_m3": -0.1, "anisotropy_energy_meV_per_magnetic_atom": -0.074, "easy_plane_at_right_angles_to": "c", "direction_is_clear_of_the_k_point_error": true, "orbital_moments_μB": {"spins along c": {"Mn": 0.014, "Pd1": 0.0, "Pd2": 0.004}, "spins along a": {"Mn": 0.014, "Pd1": 0.003, "Pd2": 0.003}}}, "ground_state": {"method": "r²SCAN", "program": "dft", "energy_above_hull_meV_per_atom": 1, "magnetic_order": "antiferromagnetic"}, "notes_on_the_results": {"notes": ["In the calculated order, spins are parallel out to 5.76 Å, and opposed in all of the Mn–Mn pairs at 7.54 Å and in none at 8.14 Å. The real crystal's pattern can be another.", "Spin–orbit coupling is added to the collinear state by second variation. In r²SCAN the spin moments within atomic spheres are Mn ±4.27, Pd1 ±0.08, Pd2 ±0.05 μB.", "The spins lie in the plane at right angles to c. Along c they cost 0.074 meV per magnetic atom more, so K = −0.103 MJ/m³, to within about 0.013 from the k-points and how they are summed.", "In meV per magnetic atom, the energy along a less that along c is made of +0.038 from spin–orbit coupling in second variation with smearing, −0.002 from removing the smearing and −0.110 from the dipolar fields between the atoms (without a sample's shape). Half the change in each element's spin–orbit energy is Mn +0.010, Pd +0.026, Zn +0.000. That splits what two elements cause together equally between them, and would add up to the first part if second order were exact.", "Orbital moments are means over a site's atoms, projected on orthogonalised (Löwdin) atomic orbitals, in second variation, and positive where parallel to the atom's spin.", "The dipolar part is summed over the spin density of the run without spin–orbit coupling. It leaves out each atom's field on itself, taking an atom to be all the points that lie nearest to it. With touching spheres as the atoms, it would be −0.111 meV per magnetic atom, in place of −0.110.", "In its projected form, r²SCAN sees the spin density only along the direction that is being tested, so a tilt of the spins away from that direction has no exchange field.", "The finest k-mesh has 1,944 points. The directions' energies are summed on it by tetrahedra, which have no smearing but converge more slowly with the k-mesh. The density, the spin and orbital moments and the elements' shares have a Gaussian smearing of 0.1 eV. The PAW data and the cutoff, of 528 eV, are the defaults of the DFT code."]}, "run_times": {"this_property": ["r²SCAN single point (16 atoms, 243 k-points, spin-polarised): 17 s on 8 vCPUs (Intel Xeon).", "NumPy and SciPy, dipolar sum over the spin density: 6 s on 8 vCPUs (Intel Xeon).", "r²SCAN single point with force-theorem magnetic anisotropy, continued from the converged state (16 atoms, 243 k-points, 1,944-point k-mesh for the non-self-consistent bands, spin-polarised): 5.9 min on 8 vCPUs (Intel Xeon).", "Together these used 51 vCPU-minutes."]}}